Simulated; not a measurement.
{"formula": "HgNb2O6", "space_group": "C2/m", "property": "orbital make-up of the electronic states", "method": {"name": "r²SCAN, with Löwdin's projections of the states", "program": "our DFT code", "known_error": "In our tests on 61 crystals, our DFT code and VASP agreed within 0.05 eV on a centre and 1 point on a share nine times in ten, but another choice of orbitals often changes a share by 10 to 60% of itself, and typically moves a centre by 0.1 eV, or by 0.3 for an early metal's d and 0.7 for a metal's p."}, "notes": ["Our DFT code projects the states on free atoms' orbitals, made orthogonal by Löwdin's method, and our own script averages over energy, so counts and shares are approximate.", "A shell's centre is the mean energy of the middle 80% of its filled states, over all its element's atoms, and its marks are the means around their 10% and 90% points. Its count includes its share of the bonds, so a formally empty shell has one too.", "What a shell has below the lowest energy that is counted, as in the 2s bands of N, O and F, is left out, so its count can be short.", "Energies are from the valence-band top, and states are counted down to −12 eV, or −17 for Hg 5d. A shell may have gaps between its marks, so its centre is a mean and needn't be a level. Weight in a distant band can pull a mark far out, and the centre too.", "The shares of the highest filled and the lowest empty state are means over any states that are degenerate with them. Those within 0.3 eV can differ, since a flatter band nearby can outweigh that state.", "These states are calculated without spin–orbit coupling, which would split Hg 5d.", "The remaining notes are on the crystal's structure and ground state.", "The gap in r²SCAN is typically 20 to 30% too narrow, by our tests."], "caution": "Some of these results are doubtful; see the notes after them.", "structure": {"cell": {"a": 10.091, "b": 3.851, "c": 6.837, "beta": 112.45}, "sites": [["Hg", "2a", 0, 0, 0], ["Nb", "4i", 0.1799, 0, 0.6352], ["O", "4i", 0.0125, 0, 0.6949], ["O", "4i", 0.3035, 0, 0.4346], ["O", "4i", 0.3227, 0, 0.8866]], "relaxed_in": "r²SCAN", "starting_structure": "a calculated one from the Alexandria database"}, "values": {"filled_shells": {"Hg 5d": {"electrons_per_atom": 9.8, "centre_eV": -4.95, "lower_mark_eV": -6.1, "upper_mark_eV": -2.3}, "Nb 4d": {"electrons_per_atom": 2.5, "centre_eV": -4.05, "lower_mark_eV": -5.8, "upper_mark_eV": -2.0}, "O 2p": {"electrons_per_atom": 4.9, "centre_eV": -2.94, "lower_mark_eV": -5.5, "upper_mark_eV": -1.3}}, "shares_within_0.3_eV_of_the_valence_band_top_percent": {"O 2p": 70, "Hg 5d": 19, "Nb 4d": 3, "the rest": 7}, "shares_within_0.3_eV_of_the_conduction_band_bottom_percent": {"Nb 4d": 31, "O 2p": 11, "Hg 5d": 1, "the rest": 56}, "shares_of_the_highest_filled_state_percent": {"O 2p": 72, "Hg 5d": 18, "Nb 4d": 2, "the rest": 8}, "shares_of_the_lowest_empty_state_percent": {"Nb 4d": 33, "O 2p": 10, "Hg 5d": 1, "the rest": 56}}, "ground_state": {"method": "r²SCAN", "program": "our DFT code", "energy_above_hull_meV_per_atom": 8, "magnetic_order": "none"}, "notes_on_the_results": {"notes": ["The rest of the states lies in shells that aren't named, such as most elements' outer s, or in no orbital, as between the atoms. At the conduction-band bottom it is so large that the named shells are a poor description. Most metals' empty p shells aren't projected on, so their neighbours' counts and shares take in part of that weight."]}, "run_times": {"this_property": ["Our DFT code, r²SCAN single point with density of states (9 atoms, 196 k-points, 2,304-point k-mesh for the density of states): 17 s on 16 vCPUs (Intel Xeon)."]}}